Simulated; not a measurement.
{"formula": "SrCa2IrO5", "space_group": "Immm", "property": "orbital make-up of the electronic states", "method": {"name": "r²SCAN, with Löwdin's projections of the states", "program": "our DFT code", "known_error": "In our tests on 61 crystals, our DFT code and VASP agreed within 0.05 eV on a centre and 1 point on a share nine times in ten, but another choice of orbitals often changes a share by 10 to 60% of itself, and typically moves a centre by 0.1 eV, or by 0.3 for an early metal's d and 0.7 for a metal's p."}, "notes": ["Our DFT code projects the states on free atoms' orbitals, made orthogonal by Löwdin's method, and our own script averages over energy, so counts and shares are approximate.", "A shell's centre is the mean energy of the middle 80% of its filled states, over all its element's atoms, and its marks are the means around their 10% and 90% points. Its count includes its share of the bonds, so a formally empty shell has one too.", "What a shell has below the lowest energy that is counted, as in the 2s bands of N, O and F, is left out, so its count can be short.", "Energies are from the valence-band top, and states are counted down to −12 eV. A shell may have gaps between its marks, so its centre is a mean and needn't be a level. Weight in a distant band can pull a mark far out, and the centre too.", "The shares of the highest filled and the lowest empty state are means over any states that are degenerate with them. Those within 0.3 eV can differ, since a flatter band nearby can outweigh that state.", "The rest of the states lies in shells that aren't named, such as most elements' outer s, or in no orbital, as between the atoms. Most metals' empty p shells aren't projected on, so their neighbours' counts and shares take in part of that weight.", "The empty d shells of Sr and Ca are projected on for the shares, and not for the counts.", "The d shells of Sr and Ca are wide enough to take in part of the neighbours' states, so their weight in the filled states can be too high.", "These states are calculated without spin–orbit coupling, which would split Ir 5d.", "The remaining notes are on the crystal's structure and ground state.", "The ground state leaves out spin–orbit coupling, which may narrow its gap.", "r²SCAN can choose the wrong magnetic order, or give one to a crystal that really has none."], "caution": "The crystal's structure or ground state is in some doubt; see the notes after the results.", "structure": {"cell": {"a": 3.746, "b": 5.716, "c": 11.318}, "sites": [["Sr", "2a", 0, 0, 0], ["Ca", "4j", 0.5, 0, 0.2855], ["Ir", "2c", 0.5, 0.5, 0], ["O", "2d", 0.5, 0, 0.5], ["O", "8l", 0, 0.2425, 0.3669]], "relaxed_in": "r²SCAN", "starting_structure": "a calculated one from the Alexandria database"}, "values": {"filled_shells": {"Ir 5d": {"electrons_per_atom": 6.7, "centre_eV": -3.96, "lower_mark_eV": -7.7, "upper_mark_eV": -0.4}, "O 2p": {"electrons_per_atom": 5.2, "centre_eV": -3.81, "lower_mark_eV": -6.7, "upper_mark_eV": -1.7}}, "shares_within_0.3_eV_of_the_valence_band_top_percent": {"Ir 5d": 56, "O 2p": 39, "Ca 3d": 2, "Sr 4d": 1, "the rest": 2}, "shares_within_0.3_eV_of_the_conduction_band_bottom_percent": {"Ir 5d": 60, "O 2p": 34, "Ca 3d": 2, "Sr 4d": 2, "the rest": 2}, "shares_of_the_highest_filled_state_percent": {"Ir 5d": 57, "O 2p": 39, "Ca 3d": 2, "the rest": 2}, "shares_of_the_lowest_empty_state_percent": {"Ir 5d": 60, "O 2p": 32, "Sr 4d": 4, "Ca 3d": 2, "the rest": 2}}, "ground_state": {"method": "r²SCAN", "program": "our DFT code", "energy_above_hull_meV_per_atom": 52, "magnetic_order": "antiferromagnetic"}, "notes_on_the_results": {"notes": ["The remaining notes are on the crystal's structure and ground state.", "In r²SCAN, a gap as narrow as this crystal's is often half the real one, or less."]}, "run_times": {"this_property": ["Our DFT code, r²SCAN single point with density of states, 2 runs (36 atoms, 6×6×6 k-mesh, 11×11×11 k-mesh for the density of states, spin-polarised): 13 to 20 min each on 16 vCPUs (Intel Xeon).", "Of these, the runs added for the analysis of the shells (methods run: r²SCAN) used 3.4 vCPU-hours.", "Of these, the runs added for the analysis of the band edges (methods run: r²SCAN) used 5.4 vCPU-hours.", "A calculation may also rest on runs that weren't added for it."]}}